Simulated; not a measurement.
{"formula": "Mg2VO3(PO4)", "space_group": "Cm", "property": "Raman spectrum", "method": {"name": "harmonic modes at Γ, from force constants, Born charges and Raman tensors by perturbation theory in r²SCAN, with Placzek's formula for a powder's areas at 532 nm and 300 K, off resonance", "program": "The DFT code, with our own scripts for the modes, their symmetries and their areas", "known_error": "In our tests on 40 insulators, half of 110 measured Raman lines were met within 1.4%, and nine in ten within 7%; the line of largest area was the one that is measured strongest in 8 of 10 crystals (whose spectra we took from memory), and no efficiency was set against a measured one."}, "notes": ["Strongest means of largest area. Widths aren't calculated, and a narrow line may stand taller.", "Only a few kinds of bond are examined in naming a mode's motion, so it may also stretch others.", "Stability away from Γ wasn't calculated.", "The remaining notes are on the crystal's structure and ground state.", "In our tests on thirteen oxides of pentavalent V, the gap in r²SCAN was from 13% narrower than the measured one to 30% wider, and more often wider."], "structure": {"cell": {"a": 6.391, "b": 8.445, "c": 4.736, "beta": 103.15}, "sites": [["Mg", "4b", 0, 0.1893, 0], ["V", "2a", 0.2606, 0, 0.5975], ["P", "2a", 0.7276, 0, 0.4051], ["O", "2a", 0.1166, 0, 0.2489], ["O", "2a", 0.5243, 0, 0.5332], ["O", "2a", 0.9124, 0, 0.6813], ["O", "4b", 0.227, 0.3504, 0.2229], ["O", "4b", 0.2613, 0.169, 0.7904]], "relaxed_in": "r²SCAN", "starting_structure": "a calculated one from the Open Quantum Materials Database"}, "values": {"lines_allowed_by_symmetry": 30, "strongest_line_cm-1": 829, "strongest_line_percent_of_area": 25, "strongest_line_efficiency_1e-9_per_cm_per_sr": 120, "total_efficiency_1e-9_per_cm_per_sr": 470, "lines": [{"frequency_cm-1": 113, "symmetry": "A″", "area_percent_of_strongest": 19, "kinetic_energy_and_motion": "O 85%"}, {"frequency_cm-1": 167, "symmetry": "A″", "area_percent_of_strongest": 9, "kinetic_energy_and_motion": "O 73%"}, {"frequency_cm-1": 177, "symmetry": "A′", "area_percent_of_strongest": 10, "kinetic_energy_and_motion": "O 81%"}, {"frequency_cm-1": 216, "symmetry": "A″", "area_percent_of_strongest": 4, "kinetic_energy_and_motion": "Mg 70%, O 30%"}, {"frequency_cm-1": 222, "symmetry": "A′", "area_percent_of_strongest": 10, "kinetic_energy_and_motion": "Mg 61%, O 25%"}, {"frequency_cm-1": 227, "symmetry": "A″", "area_percent_of_strongest": 5, "kinetic_energy_and_motion": "O 76%, Mg 24%"}, {"frequency_cm-1": 243, "symmetry": "A′", "area_percent_of_strongest": 6, "kinetic_energy_and_motion": "O 45%, Mg 35%"}, {"frequency_cm-1": 256, "symmetry": "A″", "area_percent_of_strongest": 3, "kinetic_energy_and_motion": "Mg 61%, O 29%"}, {"frequency_cm-1": 270, "symmetry": "A′", "area_percent_of_strongest": 5, "kinetic_energy_and_motion": "O 47%, Mg 29%, V 17%"}, {"frequency_cm-1": 306, "symmetry": "A″", "area_percent_of_strongest": 4, "kinetic_energy_and_motion": "O 58%, Mg 33%"}, {"frequency_cm-1": 331, "symmetry": "A′", "area_percent_of_strongest": 8, "kinetic_energy_and_motion": "O 57%, V 27%, Mg 16%"}, {"frequency_cm-1": 342, "symmetry": "A′", "area_percent_of_strongest": 4, "kinetic_energy_and_motion": "O 60%, Mg 20%, V 19%"}, {"frequency_cm-1": 354, "symmetry": "A″", "area_percent_of_strongest": 7, "kinetic_energy_and_motion": "O 74%, Mg 15%"}, {"frequency_cm-1": 355, "symmetry": "A′", "area_percent_of_strongest": 7, "kinetic_energy_and_motion": "O 53%, Mg 40%"}, {"frequency_cm-1": 389, "symmetry": "A′", "area_percent_of_strongest": 36, "kinetic_energy_and_motion": "O 89%"}, {"frequency_cm-1": 396, "symmetry": "A″", "area_percent_of_strongest": 5, "kinetic_energy_and_motion": "O 77%"}, {"frequency_cm-1": 448, "symmetry": "A′", "area_percent_of_strongest": 1, "kinetic_energy_and_motion": "O 57%, Mg 32%"}, {"frequency_cm-1": 460, "symmetry": "A′", "area_percent_of_strongest": 2, "kinetic_energy_and_motion": "O 84%"}, {"frequency_cm-1": 465, "symmetry": "A″", "area_percent_of_strongest": 4, "kinetic_energy_and_motion": "O 59%, Mg 39%"}, {"frequency_cm-1": 489, "symmetry": "A″", "area_percent_of_strongest": 12, "kinetic_energy_and_motion": "O 91%"}, {"frequency_cm-1": 543, "symmetry": "A′", "area_percent_of_strongest": 5, "kinetic_energy_and_motion": "O 69%, P 28%"}, {"frequency_cm-1": 557, "symmetry": "A″", "area_percent_of_strongest": "<1", "kinetic_energy_and_motion": "O 77%, P 21%"}, {"frequency_cm-1": 649, "symmetry": "A′", "area_percent_of_strongest": 40, "kinetic_energy_and_motion": "O 46%, P 42%"}, {"frequency_cm-1": 829, "symmetry": "A′", "area_percent_of_strongest": 100, "kinetic_energy_and_motion": "O 93%"}, {"frequency_cm-1": 865, "symmetry": "A″", "area_percent_of_strongest": 7, "kinetic_energy_and_motion": "O 66%, V 32%"}, {"frequency_cm-1": 865, "symmetry": "A′", "area_percent_of_strongest": 7, "kinetic_energy_and_motion": "O 66%, V 32%"}, {"frequency_cm-1": 965, "symmetry": "A′", "area_percent_of_strongest": 36, "kinetic_energy_and_motion": "O 76%, P 22%; stretches P–O"}, {"frequency_cm-1": 1027, "symmetry": "A′", "area_percent_of_strongest": 11, "kinetic_energy_and_motion": "O 84%, P 15%; stretches P–O"}, {"frequency_cm-1": 1067, "symmetry": "A′", "area_percent_of_strongest": 18, "kinetic_energy_and_motion": "O 74%, P 25%; stretches P–O"}, {"frequency_cm-1": 1079, "symmetry": "A″", "area_percent_of_strongest": 14, "kinetic_energy_and_motion": "O 58%, P 41%; stretches P–O"}], "optical_modes_by_where_symmetry_allows_them": {"Raman and infrared": "17A′ + 13A″"}, "mean_electronic_permittivity": 3.29}, "ground_state": {"method": "r²SCAN", "program": "dft", "energy_above_hull_meV_per_atom": 8, "magnetic_order": "none"}, "notes_on_the_results": {"notes": ["In the vibration at 829 cm⁻¹, with the largest move of an atom taken as 0.1 Å, the first-order changes of length include −0.05 to +0.09 Å for P–O (1.53 to 1.55 Å long, and changing most at 1.55), −0.08 to +0.10 Å for V–O (1.69 to 1.78 Å long, and changing most at 1.69) and −0.08 to +0.03 Å for Mg–O (2.01 to 2.26 Å long, and changing most at 2.01).", "For the three strongest lines, the sites with at least 15% of the kinetic energy are: O5 (50%) and O1 (23%) in the A′ line at 829 cm⁻¹; P (42%), O4 (20%) and O3 (16%) in the A′ line at 649 cm⁻¹; O3 (42%) and P (22%) in the A′ line at 965 cm⁻¹. An element's sites are numbered in the structure's order.", "Polar modes are given at their transverse frequencies, with only the Raman area that is scattered within about 15 cm⁻¹ of those. Their longitudinal and oblique waves scatter at other frequencies, up to 1160 cm⁻¹, and are left out of the lines, the total and the shares."]}, "run_times": {"this_property": ["r²SCAN DFPT Γ-point phonons, permittivity and Born charges with their ground state (11 atoms, 80 k-points, further k-points of its own for the field's response): 26 s on 16 vCPUs (AMD EPYC).", "r²SCAN DFPT Raman tensors and χ⁽²⁾ with their ground state (11 atoms, 36 k-points, 4×4×4 k-mesh for the density and further k-points of its own for the field's response): 33 s on 16 vCPUs (AMD EPYC).", "Together these used 16 vCPU-minutes."]}}